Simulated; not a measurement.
{"formula": "CuNb4Se8", "space_group": "C2/m", "property": "orbital make-up of the electronic states", "method": {"name": "r²SCAN+rVV10, with Löwdin's projections of the states", "program": "our DFT code", "known_error": "In our tests on 61 crystals, our DFT code and VASP agreed within 0.05 eV on a centre and 1 point on a share nine times in ten, but another choice of orbitals often changes a share by 10 to 60% of itself, and typically moves a centre by 0.1 eV, or by 0.3 for an early metal's d and 0.7 for a metal's p."}, "notes": ["Our DFT code projects the states on free atoms' orbitals, made orthogonal by Löwdin's method, and our own script averages over energy, so counts and shares are approximate.", "A shell's centre is the mean energy of the middle 80% of its filled states, over all its element's atoms, and its marks are the means around their 10% and 90% points. Its count includes its share of the bonds, so a formally empty shell has one too.", "Energies are from the Fermi level, and states are counted down to −12 eV, or −17 for Nb 4d and Se 4p. A shell may have gaps between its marks, so its centre is a mean and needn't be a level. Weight in a distant band can pull a mark far out, and the centre too.", "Densities of states are of both spins, and are converged to about 5%, except beside narrow peaks and in dips. Those at the Fermi level are averaged over about 0.1 eV, so beside a steep edge they take in its tail.", "The rest of the states lies in shells that aren't named, such as most elements' outer s, or in no orbital, as between the atoms. Most metals' empty p shells aren't projected on, so their neighbours' counts and shares take in part of that weight.", "These states are calculated without spin–orbit coupling, which would split Se 4p."], "caution": "The crystal's structure or ground state is in some doubt; see the notes after the results.", "structure": {"cell": {"a": 26.045, "b": 3.489, "c": 6.026, "beta": 103.08}, "sites": [["Cu", "2a", 0, 0, 0], ["Nb", "4i", 0.1253, 0, 0.1136], ["Nb", "4i", 0.3745, 0, 0.3593], ["Se", "4i", 0.0583, 0, 0.7191], ["Se", "4i", 0.192, 0, 0.8588], ["Se", "4i", 0.3112, 0, 0.642], ["Se", "4i", 0.4388, 0, 0.7638]], "relaxed_in": "r²SCAN+rVV10", "starting_structure": "a calculated one from the Materials Project"}, "values": {"filled_shells": {"Cu 3d": {"electrons_per_atom": 9.7, "centre_eV": -2.59, "lower_mark_eV": -4.2, "upper_mark_eV": -1.2}, "Nb 4d": {"electrons_per_atom": 4.1, "centre_eV": -2.69, "lower_mark_eV": null, "upper_mark_eV": -0.3}, "Se 4p": {"electrons_per_atom": 4.4, "centre_eV": -3.31, "lower_mark_eV": -5.5, "upper_mark_eV": -1.2}}, "states_at_the_fermi_level_per_eV_per_atom": 0.47, "mean_states_per_eV_per_atom_in_ranges_from_the_fermi_level": {"−1.5 to 0 eV": 0.57, "−0.3 to 0 eV": 0.63, "0 to 0.3 eV": 0.41, "0 to 1.5 eV": 0.15}, "shares_at_the_fermi_level_percent": {"Nb 4d": 63, "Se 4p": 25, "Cu 3d": 6, "the rest": 5}, "states_at_the_fermi_level_per_eV_per_atom_of_its_element": {"Cu 3d": 0.37, "Nb 4d": 0.96, "Se 4p": 0.19}}, "ground_state": {"method": "r²SCAN+rVV10", "program": "our DFT code", "energy_above_hull_meV_per_atom": 14, "magnetic_order": "none"}, "notes_on_the_results": {"notes": ["Part of Nb 4d lies far down, among the s bands, which pull its lower mark down to −8.1 eV, so that isn't given as a value.", "Within 1.5 eV of the Fermi level the density of states, per eV and atom and averaged over about 0.1 eV, is highest (0.89) at −0.40 eV. It stays above half of that from −0.72 to +0.03 eV. Unaveraged, it is under 0.002, as in a gap or a very light band, from about +1.08 to +1.53 eV.", "The remaining notes are on the crystal's structure and ground state.", "Another structure of this formula, one from our own calculations in space group Pm, lies 10 meV per atom below the crystal."]}, "run_times": {"this_property": ["Our DFT code, r²SCAN+rVV10 single point with density of states (13 atoms, 600 k-points, 3,971-point k-mesh for the density of states): 6.1 min on 16 vCPUs (AMD EPYC)."]}}